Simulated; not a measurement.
{"formula": "C28H24Co2N6O12", "space_group": "P-1", "property": "refractive index and optical absorption", "method": {"name": "r²SCAN+rVV10 by independent particles, moved to HSE06's gap, without excitons, local fields, phonons or spin–orbit coupling", "program": "dft", "known_error": "We have no test on magnets, and in our tests on 54 other crystals with direct gaps over 1.2 eV, it missed the refractive index measured below the gap by 3% on average."}, "notes": ["In a magnet one shift for all transitions is crude, and those within an ion's own shell, which colour many such crystals, are missing. Local fields would lower the index and the absorption most for light polarised perpendicular to its layers. In our tests on four layered semiconductors, that index less the one within the layers was 0.2 to 0.6 too high, so a large birefringence may be half the real one, and a small one many times too small or of the wrong sign.", "The onsets share the error of HSE06's gap. In our tests on 44 magnetic insulators of 3d metals, HSE06 missed the measured gap, mostly an edge of absorption, by 0.7 eV on average, and was usually too wide.", "Coordinates of k are in the reciprocal axes of the conventional cell.", "The remaining notes are on the crystal's structure and ground state.", "Without a U, the gap in r²SCAN+rVV10 of a compound with moments on an open d shell can be several times too narrow.", "r²SCAN+rVV10 can choose the wrong magnetic order, or give one to a crystal that really has none."], "caution": "The crystal's structure or ground state is in some doubt; see the notes after the results.", "values": {"refractive_index_at_long_wavelengths": 1.78, "electronic_permittivity": 3.15, "refractive_index_at_589_nm": 1.82, "refractive_index_at_589_nm_by_polarisation": {"at 18° from c": 1.7, "at 45° from b": 1.78, "at 26° from a": 1.97}, "birefringence_at_long_wavelengths": 0.241, "birefringence_at_589_nm": 0.266, "abbe_number": 23, "onset_of_direct_absorption_at_1_per_μm_eV": 3.71, "onset_above_band_gap_eV": 0.11, "onset_of_direct_absorption_at_10_per_μm_eV": 4.7, "direct_absorption_at_589_nm_per_μm": 0, "efficiency_of_an_ideal_solar_cell_0.5_μm_thick_by_direct_absorption_percent": 0.5}, "structure": {"cell": {"a": 7.69, "b": 7.828, "c": 11.696, "alpha": 101.84, "beta": 96.76, "gamma": 98.39}, "sites": [["N", "2i", 0.0171, 0.3113, 0.1454], ["N", "2i", 0.1542, 0.3189, 0.4549], ["N", "2i", 0.3066, 0.0904, 0.9577], ["H", "2i", 0.0415, 0.1477, 0.8147], ["H", "2i", 0.0622, 0.2749, 0.5035], ["H", "2i", 0.0599, 0.9673, 0.4086], ["H", "2i", 0.2146, 0.714, 0.1201], ["H", "2i", 0.224, 0.6148, 0.904], ["H", "2i", 0.2265, 0.434, 0.5078], ["H", "2i", 0.2595, 0.234, 0.1814], ["H", "2i", 0.29, 0.0241, 0.8708], ["H", "2i", 0.4829, 0.3897, 0.9208], ["H", "2i", 0.4383, 0.1517, 0.6809], ["H", "2i", 0.5254, 0.4519, 0.8081], ["H", "2i", 0.4867, 0.3879, 0.4155], ["Co", "2i", 0.0119, 0.3941, 0.3177], ["C", "2i", 0.034, 0.1944, 0.9076], ["C", "2i", 0.108, 0.7299, 0.0559], ["C", "2i", 0.1143, 0.6735, 0.9363], ["C", "2i", 0.1566, 0.2403, 0.1122], ["C", "2i", 0.169, 0.177, 0.9933], ["C", "2i", 0.1966, 0.0118, 0.3996], ["C", "2i", 0.23, 0.6959, 0.3431], ["C", "2i", 0.2638, 0.1917, 0.4211], ["C", "2i", 0.2776, 0.8109, 0.6587], ["C", "2i", 0.3042, 0.888, 0.3638], ["C", "2i", 0.4369, 0.248, 0.4046], ["C", "2i", 0.4462, 0.0648, 0.031], ["C", "2i", 0.4567, 0.8754, 0.6324], ["C", "2i", 0.4781, 0.9439, 0.3476], ["O", "2i", 0.0688, 0.6556, 0.3614], ["O", "2i", 0.1829, 0.9153, 0.7036], ["O", "2i", 0.2256, 0.6421, 0.6353], ["O", "2i", 0.3181, 0.5787, 0.3083], ["O", "2i", 0.456, 0.4712, 0.8726], ["O", "2i", 0.5122, 0.8657, 0.8641]], "relaxed_in": "r²SCAN+rVV10", "starting_structure": "a measured one from the Crystallography Open Database"}, "ground_state": {"method": "r²SCAN+rVV10", "program": "dft", "energy_above_hull_meV_per_atom": 178, "magnetic_order": "antiferromagnetic", "kind_of_order_is_decided_in_this_method": false}, "notes_on_the_results": {"notes": ["Every transition is moved up by 1.60 eV, which makes the least direct gap 3.67 eV, as in HSE06. The band gap in HSE06 is 3.61 eV, and without phonons nothing is absorbed between the two.", "The transition across r²SCAN+rVV10's least direct gap, at the zone-boundary point k = (0, 0, 0.5), is weak: its Kane energy 2|p|²/m is 0.02 eV, as a mean over polarisations. The first transition at that point whose mean Kane energy is 1 eV or more lies 1.59 eV higher.", "Some polarisation reaches 1 per μm at 3.67 eV, and each has done so by 4.03 eV. But they don't all reach it at once until 4.33 eV.", "Up to 11 eV, the mean ε₂, smoothed by 0.1 eV, has 6 peaks, of which the lowest in energy and the most prominent are 1.5 at 4.8 eV, 3.2 at 5.8 eV, 3.2 at 6.4 eV and 2.1 at 7.4 eV.", "The remaining notes are on the crystal's structure and ground state.", "Started from a learned potential's guess instead, DFT relaxes the crystal into another form, with space group P-1 and 9.15 Å³ per atom, which is 4 meV per atom lower.", "The magnetic order is undecided, since the lowest states are too close to rank with confidence."]}, "run_times": {"this_property": ["HSE06 single point with band energies (72 atoms, 12 k-points, bands at 6 k-points, spin-polarised): 1.8 min on 32 vCPUs (AMD EPYC).", "r²SCAN+rVV10 single point with independent-particle optics (72 atoms, 72 k-points, 36-point k-mesh for the optics, 314 bands, k·p interpolation between the k-points, spin-polarised): 6.9 min on 16 vCPUs (AMD EPYC).", "r²SCAN+rVV10 single point with independent-particle optics (72 atoms, 72 k-points, 1 k-point for the optics, 102 empty bands, spin-polarised): 6.2 min on 16 vCPUs (AMD EPYC).", "Together these used 4.4 vCPU-hours."]}}